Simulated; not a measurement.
{"formula": "Sr2CaSn9", "space_group": "P4/mmm", "property": "orbital make-up of the electronic states", "method": {"name": "r²SCAN, with Löwdin's projections of the states", "program": "our DFT code", "known_error": "In our tests on 61 crystals, our DFT code and VASP agreed within 0.05 eV on a centre and 1 point on a share nine times in ten, but another choice of orbitals often changes a share by 10 to 60% of itself, and typically moves a centre by 0.1 eV, or by 0.3 for an early metal's d and 0.7 for a metal's p."}, "notes": ["Our DFT code projects the states on free atoms' orbitals, made orthogonal by Löwdin's method, and our own script averages over energy, so counts and shares are approximate.", "A shell's centre is the mean energy of the middle 80% of its filled states, over all its element's atoms, and its marks are the means around their 10% and 90% points. Its count includes its share of the bonds, so a formally empty shell has one too.", "Energies are from the Fermi level, and states are counted down to −17 eV. A shell may have gaps between its marks, so its centre is a mean and needn't be a level. Weight in a distant band can pull a mark far out, and the centre too.", "Densities of states are of both spins, and are converged to about 5%, except beside narrow peaks and in dips. Those at the Fermi level are averaged over about 0.1 eV, so beside a steep edge they take in its tail.", "The rest of the states lies in shells that aren't named, such as most elements' outer s, or in no orbital, as between the atoms. Most metals' empty p shells aren't projected on, so their neighbours' counts and shares take in part of that weight.", "The empty d shells of Sr and Ca are projected on for the shares, and not for the counts.", "The d shells of Sr and Ca are wide enough to take in part of the neighbours' states, so their weight at the Fermi level can be too high.", "These states are calculated without spin–orbit coupling, which would split Sn 5p.", "The remaining notes are on the crystal's structure and ground state.", "r²SCAN puts grey tin, the reference for Sn, about 0.1 eV per atom too far below white tin, the metal (against the real difference in Mehl et al., arXiv:2010.07168). So a metal's formation energy can be about 0.1 eV too high for each Sn atom, as our fit to measured intermetallics also finds, with a wide scatter. That changes its energy above the hull only where elemental Sn is a competing phase."], "structure": {"cell": {"a": 4.808, "c": 14.46}, "sites": [["Sr", "2g", 0, 0, 0.3309], ["Ca", "1a", 0, 0, 0], ["Sn", "1c", 0.5, 0.5, 0], ["Sn", "2e", 0, 0.5, 0.5], ["Sn", "2h", 0.5, 0.5, 0.3316], ["Sn", "4i", 0, 0.5, 0.1615]], "relaxed_in": "r²SCAN", "starting_structure": "a calculated one from the Alexandria database"}, "values": {"filled_shells": {"Sn 5s": {"electrons_per_atom": 1.7, "centre_eV": -6.87, "lower_mark_eV": -9.4, "upper_mark_eV": -2.4}, "Sn 5p": {"electrons_per_atom": 2.7, "centre_eV": -2.63, "lower_mark_eV": -7.2, "upper_mark_eV": -0.6}}, "states_at_the_fermi_level_per_eV_per_atom": 0.22, "mean_states_per_eV_per_atom_in_ranges_from_the_fermi_level": {"−1.5 to 0 eV": 0.49, "−0.3 to 0 eV": 0.28, "0 to 0.3 eV": 0.35, "0 to 1.5 eV": 0.5}, "shares_at_the_fermi_level_percent": {"Sn 5p": 70, "Sr 4d": 13, "Sn 5s": 7, "Ca 3d": 6, "the rest": 4}, "states_at_the_fermi_level_per_eV_per_atom_of_its_element": {"Sr 4d": 0.17, "Ca 3d": 0.16, "Sn 5s": 0.022, "Sn 5p": 0.2}}, "ground_state": {"method": "r²SCAN", "program": "our DFT code", "energy_above_hull_meV_per_atom": 77, "magnetic_order": "none"}, "notes_on_the_results": {"notes": ["Within 1.5 eV of the Fermi level the density of states, per eV and atom and averaged over about 0.1 eV, is highest (0.63) at −0.60 eV. Within 1.5 eV of the Fermi level it is lowest (0.22) at the Fermi level."]}, "run_times": {"this_property": ["Our DFT code, r²SCAN single point with density of states, 2 runs (12 atoms, 192 k-points, 980-point k-mesh for the density of states): 25 to 26 s each on 16 vCPUs (AMD EPYC).", "Of these, the runs added for the analysis of the shells (methods run: r²SCAN) used 6.9 vCPU-minutes.", "Of these, the runs added for the analysis of the Fermi level (methods run: r²SCAN) used 6.7 vCPU-minutes.", "A calculation may also rest on runs that weren't added for it."]}}